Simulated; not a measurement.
{"fragment": "CH3", "formula": "CH3", "covered_by": "PF3*, 7 in the cell, or 4.4 a nm²", "face": "PtSi(011)", "about": "Part of a network of reactions for the thermal atomic layer deposition of PtSi on itself. The slab was cut from the crystal at rev-vdW-DF2's lattice (a = 5.657, b = 3.626, c = 5.967 Å), and is 8.2 Å thick, with its lowest 50% of atoms held and Si outermost. In rev-vdW-DF2 it had the lowest surface energy of 37 endings of 9 low-index faces that aren't polar, each in its smallest cell, at chemical potentials midway between those of the film's equilibria with its two neighbouring solids. In rev-vdW-DF2's tests of this slab with Cl, CO and an adatom, a finer k-mesh than the energies' moved an energy of adsorption by up to 0.02 eV (1.4%), and more held layers by 0.11 eV (9.7%), where the percentages are of those energies' mean size.", "method": "Plane-wave PAW DFT in our DFT code. rev-vdW-DF2 made the structures and vibrations, from starts that learned potentials proposed, and r²SCAN+rVV10, optB88-vdW and RPBE are single points on those structures. optB88-vdW is close kin to rev-vdW-DF2, so their agreement shows little. RPBE has no dispersion, so it binds large fragments too weakly, to the slab and to each other. A star marks what is adsorbed. Energies are electronic, with no zero-point energy unless they say so. PET-MAD ran with D3 dispersion. The slab is Pt48Si48, with its lowest 48 atoms held, in a cell of 1.58 nm² by 25 Å, with a dipole correction. Its k-mesh is 2×2 shifted for structures and 2×2 shifted for energies, which are extrapolated from a Gaussian smearing of 0.2 eV. Each energy had a search for lower electronic states. rev-vdW-DF2's also tested for a magnet, and the other methods have spin only where it found one. In a bond or a structure the slab's atoms are marked (s) and the layer's (l), and z is from the slab's highest atom under the layer alone. Atoms count as bonded within 1.22 times the sum of their covalent radii plus 0.1 Å, and hollows of different stacking aren't told apart. Wavenumbers are with the slab held still, so by the reduced mass the stretch of a bond to one of its atoms is too low, by up to about half where that atom is much the lighter. The layer is held still too, so the stretch of a heavy atom's bond to one of its light atoms can be several times too low. The layer's copies are spectators, and whatever the equation names is added to them. Every structure has that same count, which stay whole on the slab but are arranged anew, and its energy is taken against the layer alone, as its own search arranged it, which needn't be the lowest way. What is added can squeeze the spectators into the rest of a small cell, which can cost more than on a wide face at this coverage. Only a metal atom that is added, bare or in a complex, may bond to spectators, and not if one of its ligands is their like. Any other bond to one counts as another species, and so as another step. Whether such a layer would form, or last at a process's temperature, isn't tested here.", "the_layer_alone_in_rev-vdW-DF2": {"copies_by_their_bonds": {"P to 1 Pt": 3, "P to 1 Si": 2, "P to 2 Si": 2}}, "known_errors": ["Against 9 binding energies of H, O and small molecules on Ru, Rh and Ir, derived from measurements, the mean absolute error was 0.33 eV (29% of the mean size) in rev-vdW-DF2, 0.49 (43%) in r²SCAN+rVV10, 0.33 (29%) in optB88-vdW and 0.29 (25%) in RPBE. In rev-vdW-DF2, all of them were too strong. RPBE's error is mostly that of NH₃ and two alkanes, which it binds too weakly or not at all. In rev-vdW-DF2, 7 differences between them of over 0.2 eV (0.61 on average) were 25% off, and 100% had the right sign. So rev-vdW-DF2 missed our pass mark (0.2 eV and 25%, with differences under 50% off and 85% right in sign). Trends between faces are barely tested. No measured case had a halogen, a precursor or a large ligand, or was on Mo or a compound.", "That check is of clean faces. Among spectators only two values were checked, water's binding among O on Ru and CO's barrier to burning among O on Rh (with 0.44 of a layer, against the measured 0.5), and the mean absolute error was 0.18 eV (20% of the mean size) in rev-vdW-DF2, 0.33 (37%) in r²SCAN+rVV10, 0.18 (21%) in optB88-vdW and 0.27 (30%) in RPBE. These are too few for a pass.", "A lower arrangement may exist. A fragment that is no step's reactant has seldom had such a start.", "Of 161 random states and tops on covered faces, a search twice as long from another seed found one lower by over 0.1 eV for 29 (18%), by 1.12 eV at most, and only a higher one for 25. It found one for 1 of the 2 that had none.", "In 14 random cases with no spin in the narrower cells, VASP's r²SCAN+rVV10 gave the saddles' heights over their two ends within 0.008 eV of this program's on average (1.0% of their mean size), and 0.04 eV at worst."], "search": "The learned potential PET-MAD relaxed 60 starts, and then 32 changes to the lowest. Some were set aside, as a spectator rose out of contact with the slab (22 starts); a spectator broke up (4 starts). Another learned potential relaxed the lowest again. DFT relaxed 6 of the proposed structures. The given state is from one that was taken from the path of a step.", "reaction": "CH3(g) → CH3*", "its_energy_eV": {"covered": {"rev-vdW-DF2": -2.85, "r²SCAN+rVV10": -2.97, "optB88-vdW": -2.83, "RPBE": -2.21, "range": "0.76 eV, 28% of their mean size (0.14 eV without RPBE)", "signs": "agree"}, "clean": {"rev-vdW-DF2": -3.03, "r²SCAN+rVV10": -3.08, "optB88-vdW": -2.99, "RPBE": -2.65}}, "rise_from_the_clean_face_eV": {"rev-vdW-DF2": 0.18, "r²SCAN+rVV10": 0.11, "optB88-vdW": 0.16, "RPBE": 0.45, "range": "0.34 eV, 151% of their mean size (0.07 eV without RPBE)", "signs": "agree"}, "in_rev-vdW-DF2": {"bonded": "C to 1 Si", "bonded_on_the_clean_face": "C to 1 Si", "bonds_to_the_slab_Å": {"C1–Si(s)": [1.89]}, "own_bonds_Å": {"C1–H2": 1.1, "C1–H3": 1.1, "C1–H4": 1.1}, "bader_charge_e": -0.59, "bader_charges_e": {"C1": -0.72, "H2": 0.05, "H3": 0.04, "H4": 0.05}, "work_function_eV": {"the_layer_alone": 5.49, "with_it": 5.36}, "to_the_nearest_spectators_Å": ["H2–F(l) 2.34", "H2–F(l) 3.31", "C1–P(l) 3.41"], "structure_Å": "C1 0.00 0.00 1.61; H2 0.38 -1.02 1.74; H3 -1.05 0.00 1.95; H4 0.58 0.69 2.24; Si(s) -0.02 0.48 -0.21; F(l) 2.66 -0.92 2.27; F(l) -0.66 -4.16 1.87; P(l) -1.56 3.03 1.46"}, "doubts": ["Some of these results are doubtful; see the notes after them."], "notes_on_the_results": {"doubts": ["In rev-vdW-DF2 3 of 6 starts of CH3* didn't stay as they were. The lowest of those bonded to a spectator, or changed or pushed off one, 0.27 eV above the given state."]}, "run_times": ["a search for a fragment's layers with the learned potential PET-MAD (144 atoms): 4,446 s on 16 vCPUs (AMD EPYC).", "anneals by molecular dynamics, and relaxations with a learned potential, and not DFT (124 atoms): 162 s on one shared H100.", "relaxations with a learned potential, and not DFT, 2 runs (124 to 128 atoms): 2 to 3 s each on one shared H100.", "rev-vdW-DF2 relaxation of a slab in our DFT code, 11 runs (124 to 128 atoms): 210 to 635 s each on 16 vCPUs (AMD EPYC, Intel Xeon).", "rev-vdW-DF2 single point on a slab in our DFT code, with a search for lower electronic states, 5 runs (124 to 128 atoms): 81 to 551 s each on 16 vCPUs (AMD EPYC, Intel Xeon).", "a search for a fragment's poses with the learned potential PET-MAD (100 atoms): 195 s on 16 vCPUs (Intel Xeon).", "a search for a fragment's poses among spectators with the learned potential PET-MAD (128 atoms): 1,087 s on 16 vCPUs (Intel Xeon).", "r²SCAN+rVV10 single point on a slab in our DFT code, with a search for lower electronic states, 3 runs (124 to 128 atoms): 290 to 395 s each on 16 vCPUs (AMD EPYC, Intel Xeon).", "optB88-vdW single point on a slab in our DFT code, with a search for lower electronic states, 3 runs (124 to 128 atoms): 80 to 98 s each on 16 vCPUs (AMD EPYC, Intel Xeon).", "RPBE single point on a slab in our DFT code, with a search for lower electronic states, 3 runs (124 to 128 atoms): 35 to 107 s each on 16 vCPUs (AMD EPYC, Intel Xeon).", "rev-vdW-DF2 force constants of an adsorbate by finite differences in our DFT code (128 atoms): 686 s on 16 vCPUs (AMD EPYC)."]}